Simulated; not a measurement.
{"formula": "NdNiAl4", "space_group": "Cmcm", "property": "orbital make-up of the electronic states", "method": {"name": "r²SCAN, with Löwdin's projections of the states", "program": "our DFT code", "known_error": "In our tests on 61 crystals, our DFT code and VASP agreed within 0.05 eV on a centre and 1 point on a share nine times in ten, but another choice of orbitals often changes a share by 10 to 60% of itself, and typically moves a centre by 0.1 eV, or by 0.3 for an early metal's d and 0.7 for a metal's p."}, "notes": ["Our DFT code projects the states on free atoms' orbitals, made orthogonal by Löwdin's method, and our own script averages over energy, so counts and shares are approximate.", "A shell's centre is the mean energy of the middle 80% of its filled states, over all its element's atoms, and its marks are the means around their 10% and 90% points. Its count includes its share of the bonds, so a formally empty shell has one too.", "Energies are from the Fermi level, and states are counted down to −12 eV, or −17 for Nd 5d and Al 3p. A shell may have gaps between its marks, so its centre is a mean and needn't be a level. Weight in a distant band can pull a mark far out, and the centre too.", "Densities of states are of both spins, and are converged to about 5%, except beside narrow peaks and in dips. Those at the Fermi level are averaged over about 0.1 eV, so beside a steep edge they take in its tail.", "The rest of the states lies in shells that aren't named, such as most elements' outer s, or in no orbital, as between the atoms. Most metals' empty p shells aren't projected on, so their neighbours' counts and shares take in part of that weight.", "The d shell of Nd is wide enough to take in part of the neighbours' states, so its weight in the filled states and at the Fermi level can be too high.", "The remaining notes are on the crystal's structure and ground state.", "Nd is calculated as trivalent, with its 4f electrons held in the core, so their moment and levels are left out. Its PAW file is pslibrary's, regenerated with an added f projector that was set by agreement with VASP."], "caution": "The crystal's structure or ground state is in some doubt; see the notes after the results.", "structure": {"cell": {"a": 4.101, "b": 15.723, "c": 6.607}, "sites": [["Nd", "4c", 0, 0.3859, 0.25], ["Ni", "4c", 0, 0.7255, 0.25], ["Al", "4a", 0, 0, 0], ["Al", "4c", 0, 0.5799, 0.25], ["Al", "8f", 0, 0.192, 0.0539]], "relaxed_in": "r²SCAN", "starting_structure": "a calculated one from the Materials Project"}, "values": {"filled_shells": {"Nd 5d": {"electrons_per_atom": 2.6, "centre_eV": -2.45, "lower_mark_eV": -5.8, "upper_mark_eV": -0.5}, "Ni 3d": {"electrons_per_atom": 8.9, "centre_eV": -2.52, "lower_mark_eV": -3.6, "upper_mark_eV": -1.4}, "Al 3p": {"electrons_per_atom": 2.1, "centre_eV": -3.29, "lower_mark_eV": -7.2, "upper_mark_eV": -0.9}}, "states_at_the_fermi_level_per_eV_per_atom": 0.33, "mean_states_per_eV_per_atom_in_ranges_from_the_fermi_level": {"−1.5 to 0 eV": 0.46, "−0.3 to 0 eV": 0.34, "0 to 0.3 eV": 0.27, "0 to 1.5 eV": 0.34}, "shares_at_the_fermi_level_percent": {"Al 3p": 46, "Nd 5d": 26, "Ni 3d": 15, "the rest": 13}, "states_at_the_fermi_level_per_eV_per_atom_of_its_element": {"Nd 5d": 0.51, "Ni 3d": 0.28, "Al 3p": 0.22}}, "ground_state": {"method": "r²SCAN", "program": "our DFT code", "energy_above_hull_meV_per_atom": 5, "magnetic_order_without_4f_moments": "none"}, "notes_on_the_results": {"notes": ["Within 1.5 eV of the Fermi level the density of states, per eV and atom and averaged over about 0.1 eV, is highest (0.92) at the lower end of that range. Within 1.5 eV of the Fermi level it is lowest (0.24) at +0.35 eV.", "The remaining notes are on the crystal's structure and ground state.", "Learned potentials relaxed some other structures of this formula and put them higher, and DFT didn't calculate them, so one may still be lower."]}, "run_times": {"this_property": ["Our DFT code, r²SCAN single point with density of states (12 atoms, 486 k-points, 2,890-point k-mesh for the density of states): 37 s on 16 vCPUs (AMD EPYC)."]}}